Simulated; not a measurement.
{"property": "formation energy and charge levels of a defect in a 2D semiconductor or insulator", "host": "monolayer WSe₂ (2H)", "formula": "WSe2", "defect": "Re on a site of W beside F on a site of Se", "symbol": "Re_W–F_Se", "series": ["Atoms on a site of W, beside F on a site of Se, in monolayer WSe₂, with what is put in changing", "Monolayers with Re on the site of a cation beside F on the site of an anion, with the host changing"], "method": "Plane-wave PAW DFT in our DFT code, on a free-standing monolayer that repeats only in its plane, with no symmetry and no vibrations. r²SCAN+rVV10 made 75 rough relaxations in a cell of 48 sites at one k-point, from different sites, remade bonds, random moves and net spins, and from the lowest neutral shapes among 120 relaxations in a learned potential. The search had no starts from the learned potential PET-MAD. In 3,051 other cases its starts gave a neutral form over 0.1 eV (4% of a typical gap) below the other first starts' in 1.0%, and such a form of another defect in 2.4%. That test covered only neutral states. r²SCAN+rVV10 relaxed the lowest few at each charge in the main cell of 108 sites at Γ, and HSE06, which has no dispersion here, relaxed the lowest few of those, and each charge's shape at the next. r²SCAN+rVV10 also tried HSE06's lowest. rev-vdW-DF2 relaxed only r²SCAN+rVV10's lowest, or failing that HSE06's. Each of these three functionals has its own lattice, which is held. Forces were brought under 0.025 eV/Å. The charges from −2 to +2 were tried. The screened hybrid is a single point on HSE06's structure. It is r²SCAN with a share of exact exchange that follows the sheet's calculated screening, from 6% at short range to 100% at long range. Spin–orbit coupling is only in the values that name it, which are single points with any moment along the normal. Each listed charge's lowest state in the main cell was tested by our DFT code's search for lower electronic states. A charged cell is corrected to a lone defect by our own form of the dielectric-slab correction (after Komsa and others, Phys. Rev. X 4, 031044), with r²SCAN+rVV10's static polarisabilities and the far atoms' potentials.", "lab_check_and_known_error": "This kind missed its lab check for levels, sites and ionisation energies, and passed it for the type of doping. The levels were measured by tunnelling in Mo and W dichalcogenides on substrates, while these sheets are free, and are themselves uncertain by 0.1 to 0.35 eV. With spin–orbit shifts added, HSE06's one-electron levels missed 21 measured depths by 0.30 eV on average (14% of the gap, against a mark of 10%), mostly by being shallower, and ordered 87% of clearly different pairs rightly. Its charge transition levels missed 12 by 0.29 eV (15%), the screened hybrid's by 0.27 (14%), and both ordered only 55% rightly. HSE06 had the measured type of doping in 24 of 26 cases, and the site, shape or spin in 10 of 14, some of them measured on thicker crystals, and two hosts' ionisation energies missed by 3% on average. Before doubtful measurements were set aside those were 25 of 29, 10 of 15 and, for three hosts, 6%. No formation energy was checked against a measurement. In r²SCAN+rVV10, and mostly in Mo and W dichalcogenides, a cell about twice as large moved formation energies and levels by 0.02 eV on average (under 1% of the mean energy or gap), though a shallow carrier's can move by 0.2. In that functional VASP repeated 49 formation energies to 0.02 eV on average (0.7% of their mean size), and 99 levels to under 0.01 eV (0.3% of the gap). In 59 cases from across this kind, a search with three times the starts found an HSE06 state that was over 0.1 eV lower (4% of a typical gap) at 10 of 195 charges, by up to 0.85 eV, though at none in a Mo or W dichalcogenide.", "definitions": "A defect counts as named while its guests stay near their sites and no other atom leaves its own by most of a bond. Other defects of the same atoms, such as swaps, weren't searched in full. Charge transition levels are thermodynamic, between the lowest shapes and spins found at each charge, and include the weakly screened energy of charging a sheet in vacuum. Of the band gaps, only the screened hybrid's and G₀W₀'s have that energy too, so a level just beyond another method's edge (a negative depth) can be inside a free sheet's gap. The screened hybrid's depths can be a few tenths of an eV too large, as its gap is mostly wider than G₀W₀'s and lacks spin–orbit coupling. A substrate or a dielectric would narrow the gap, and make donors and acceptors shallower. A carrier spreads over the cell if its mean weight on the outer half of the atoms is over 60% of that on all. A charge that is only such a carrier isn't counted, and a method that doesn't hold a charge has no value for its levels. A defect that is positive at mid-gap acts as a donor, and one that is negative as an acceptor, while a neutral one may still be a deep trap. There two charges are given where a level lies within 0.1 eV, and a neutral defect's spread carrier counts as given up. The screening length is 2π times the in-plane polarisability. One-electron levels are Kohn–Sham eigenvalues above that method's valence band, aligned by the far atoms with no charge correction. They're among the ten bands on either side of the last filled one, less those that spread over the cell. Without spin or spin–orbit coupling each holds two electrons. HSE06's solid reservoirs have r²SCAN+rVV10's cells, which are scaled to its own minimum unless they hold layers, chains or molecules. In a limit that is rich in one of the host's elements, the monolayer sets the other's, and no further compound is considered. A method in which the monolayer is unstable against its elements has no such limits. Heights count from the bent sheet, and nearest atoms are in Å from the defect's middle, with z along the normal. Moments are Hirshfeld's. A small v is a vacancy.", "notes": ["HSE06 suits metals poorly, so its formation energies that rest on metallic Re are less sure, though the levels don't rest on that. In HSE06, r²SCAN+rVV10 and rev-vdW-DF2 that metal has a cohesion of about 6.8, 8.0 and 8.1 eV an atom.", "In HSE06 the level to the charge +2 lies well inside the valence band, and isn't listed.", "In HSE06 the level to the charge -2 lies well inside the conduction band, and isn't listed."], "host_values": {"lattice_constants_Å": {"HSE06": [3.287], "r²SCAN+rVV10": [3.299], "rev-vdW-DF2": [3.304]}, "bonds_in_HSE06_Å": {"W–Se": [2.52]}, "band_gap_eV": {"HSE06": 2.08, "screened hybrid": 2.58, "r²SCAN+rVV10": 1.7, "rev-vdW-DF2": 1.6, "r²SCAN+rVV10 with spin–orbit coupling": 1.41, "G₀W₀ from r²SCAN, on HSE06's structure": 2.35}, "valence_band_from_the_vacuum_eV": {"HSE06": -5.47, "screened hybrid": -5.77, "r²SCAN+rVV10": -5.34, "rev-vdW-DF2": -5.31, "r²SCAN+rVV10 with spin–orbit coupling": -5.09}, "static_screening_length_in_r²SCAN+rVV10_Å": 44.1, "formation_energy_eV_per_formula_unit": {"HSE06": -1.94, "r²SCAN+rVV10": -1.62, "rev-vdW-DF2": -1.48}}, "formation_energy_when_neutral_eV": {"from hcp Re, F₂ gas, bcc W and solid Se (P3_121)": {"HSE06": 0.41, "r²SCAN+rVV10": 0.13, "rev-vdW-DF2": 0.18}, "on the two limits": "They are lower bounds, since a guest's own compounds with the host's elements may form first, which can raise them by several eV.", "W-rich, with Re from hcp Re and F from F₂ gas": {"HSE06": -0.57, "r²SCAN+rVV10": -0.68, "rev-vdW-DF2": -0.56}, "Se-rich, with Re from hcp Re and F from F₂ gas": {"HSE06": -1.54, "r²SCAN+rVV10": -1.49, "rev-vdW-DF2": -1.3}}, "energy_to_part_it_into_its_two_neutral_defects_eV": {"HSE06": 0.94, "r²SCAN+rVV10": 0.89, "rev-vdW-DF2": 0.98}, "charge_with_the_Fermi_level_at_mid_gap": {"HSE06": "0", "screened hybrid": "0", "r²SCAN+rVV10": "0", "rev-vdW-DF2": "0"}, "charges_stable_within_the_gap": {"HSE06": [1, 0], "screened hybrid": [1, 0, -1]}, "charge_transition_levels": [{"transition": "(+1/0)", "from_the_vacuum_eV": {"HSE06": -4.88, "screened hybrid": -4.86, "r²SCAN+rVV10": -4.88, "rev-vdW-DF2": -5.03, "r²SCAN+rVV10 with spin–orbit coupling": -4.88}, "above_the_valence_band_eV": {"HSE06": 0.6, "screened hybrid": 0.91, "r²SCAN+rVV10": 0.47, "rev-vdW-DF2": 0.28, "r²SCAN+rVV10 with spin–orbit coupling": 0.21}, "below_the_conduction_band_eV": {"HSE06": 1.48, "screened hybrid": 1.67, "r²SCAN+rVV10": 1.23, "rev-vdW-DF2": 1.31, "r²SCAN+rVV10 with spin–orbit coupling": 1.2}}, {"transition": "(0/-1)", "from_the_vacuum_eV": {"HSE06": -3.39, "screened hybrid": -3.44, "r²SCAN+rVV10": -3.48, "rev-vdW-DF2": -3.5, "r²SCAN+rVV10 with spin–orbit coupling": -3.49}, "above_the_valence_band_eV": {"HSE06": 2.09, "screened hybrid": 2.33, "r²SCAN+rVV10": 1.86, "rev-vdW-DF2": 1.81, "r²SCAN+rVV10 with spin–orbit coupling": 1.6}, "below_the_conduction_band_eV": {"HSE06": -0.01, "screened hybrid": 0.25, "r²SCAN+rVV10": -0.16, "rev-vdW-DF2": -0.21, "r²SCAN+rVV10 with spin–orbit coupling": -0.19}}], "agreement_of_the_methods": "HSE06, r²SCAN+rVV10 and rev-vdW-DF2 agree on the sign of the formation energy from the elements, and span 0.28 eV, or 68% of the largest. HSE06, screened hybrid, r²SCAN+rVV10 and rev-vdW-DF2 agree on its charge at mid-gap. From the vacuum, the 4 functionals' (+1/0) levels span 0.17 eV, or 8% of HSE06's gap. From the vacuum, the 4 functionals' (0/-1) levels span 0.11 eV, or 5% of HSE06's gap.", "states": [{"charge": 1, "method": "HSE06", "net_spin_μB": 1, "structure": "One Re lies 0.15 Å along the normal and 0.12 Å sideways from a site of W, with 5 Se at 2.46 (×2) and 2.49 (×3) Å and 6 W at 3.19 (×2), 3.24 (×2) and 3.39 (×2) Å. One F lies 0.38 Å inwards and 0.35 Å sideways from a site of Se, with 2 W at 2.13 Å. The two sites are 2.52 Å apart. The Re and the F are 2.78 Å apart.", "largest_moments_μB": ["Re 0.84", "F 0.05"], "Bader_charges_e": ["Re +0.67", "F -0.75"], "one_electron_levels_in_the_gap_eV": {"HSE06": ["1.74: up, empty, 49% on W, 32% on Se, 17% on Re", "1.78: up, empty, 58% on W, 23% on Se, 17% on Re", "1.46: down, empty, 42% on Re, 25% on Se, 25% on W, 7% on F", "1.85: down, empty, 59% on W, 27% on Se, 12% on Re", "1.91: down, empty, 61% on W, 21% on Se, 15% on Re"], "r²SCAN+rVV10 with spin–orbit coupling": ["0.71: empty", "1.08: empty", "1.12: empty", "1.24 (×2): empty"]}, "charge_correction_eV": 0.73, "nearest_atoms": ["Re 0.00 -1.19 -0.19", "F 0.00 1.19 1.25", "W -1.59 1.80 -0.03", "W 1.59 1.80 -0.03", "Se 1.57 -1.97 1.57", "Se -1.57 -1.97 1.57", "Se 1.68 -2.06 -1.77", "Se -1.68 -2.06 -1.77", "Se 0.00 0.79 -1.69", "Se -1.63 3.67 1.65", "Se 1.63 3.67 1.65", "W 1.65 -3.91 -0.06", "W -1.65 -3.91 -0.06", "Se 3.21 0.83 1.64", "Se -3.21 0.83 1.64", "W 3.24 -1.06 -0.04", "W -3.24 -1.06 -0.04", "W 0.00 4.62 -0.02"]}, {"charge": 0, "method": "HSE06", "net_spin_μB": 0, "structure": "One Re lies 0.22 Å along the normal and 0.14 Å sideways from a site of W, with 5 Se at 2.45 (×3) and 2.49 (×2) Å and 6 W at 3.17 (×2), 3.27 (×2) and 3.39 (×2) Å. One F lies 0.29 Å inwards and 0.48 Å sideways from a site of Se, with 2 W at 2.12 Å. The two sites are 2.52 Å apart. The Re and the F are 3.00 Å apart.", "Bader_charges_e": ["Re +0.61", "F -0.75"], "one_electron_levels_in_the_gap_eV": {"HSE06": ["0.42: filled, 47% on Re, 27% on Se, 20% on W, 6% on F"], "r²SCAN+rVV10 with spin–orbit coupling": ["0.38 (×2): filled"]}, "nearest_atoms": ["Re 0.00 -1.26 -0.28", "F 0.00 1.26 1.34", "W 1.57 1.74 -0.01", "W -1.57 1.74 -0.01", "Se 1.55 -2.00 1.53", "Se -1.55 -2.00 1.53", "Se 0.00 0.73 -1.70", "Se 1.71 -2.11 -1.80", "Se -1.71 -2.11 -1.80", "Se -1.63 3.63 1.65", "Se 1.63 3.63 1.65", "W -1.66 -3.96 -0.09", "W 1.66 -3.96 -0.09", "Se 3.20 0.76 1.64", "Se -3.20 0.76 1.64", "W 3.25 -1.11 -0.05", "W -3.26 -1.12 -0.06", "W 0.00 4.57 -0.02"], "next_states_found": [{"higher_by_eV": {"HSE06": 0.45}, "net_spin_μB": 2, "structure": "One Re lies 0.16 Å along the normal and 0.28 Å sideways from a site of W, with 5 Se at 2.44, 2.46, 2.49, 2.51 and 2.53 Å and 6 W at 3.05, 3.12 (×2), 3.41, 3.45 and 3.63 Å. One F lies 0.41 Å inwards and 0.32 Å sideways from a site of Se, with 2 W at 2.13 and 2.16 Å. The two sites are 2.52 Å apart. The Re and the F are 2.85 Å apart."}]}, {"charge": -1, "method": "HSE06", "net_spin_μB": 1, "structure": "One Re lies 0.21 Å along the normal and 0.32 Å sideways from a site of W, with 5 Se at 2.42, 2.44, 2.47, 2.49 and 2.54 Å and 6 W at 3.02, 3.06, 3.18, 3.32, 3.56 and 3.70 Å. One F lies 0.34 Å inwards and 0.43 Å sideways from a site of Se, with 2 W at 2.13 Å. The two sites are 2.52 Å apart. The Re and the F are 3.02 Å apart.", "largest_moments_μB": ["Re 0.58", "W 0.20", "Se 0.07"], "Bader_charges_e": ["Re +0.60", "F -0.76"], "one_electron_levels_in_the_gap_eV": {"HSE06": ["0.54: up, filled, 47% on Re, 27% on Se, 22% on W, 5% on F", "1.17: up, filled, 40% on W, 32% on Se, 26% on Re", "0.27: down, filled, 59% on W, 31% on Se, 10% on Re", "0.80: down, filled, 46% on Re, 26% on Se, 24% on W, 5% on F"], "r²SCAN+rVV10 with spin–orbit coupling": ["0.48: filled", "0.65: filled", "0.99: filled"]}, "charge_correction_eV": 0.75, "nearest_atoms": ["Re -0.17 -1.28 -0.27", "F 0.17 1.28 1.29", "W 1.74 1.88 -0.01", "W -1.46 1.77 0.00", "Se 1.56 -1.84 1.50", "Se -1.76 -2.12 -1.89", "Se 0.13 0.76 -1.63", "Se -1.60 -2.00 1.57", "Se 1.71 -1.96 -1.74", "Se 1.71 3.73 1.68", "Se -1.55 3.66 1.66", "W -1.66 -3.90 -0.10", "W -3.22 -1.11 -0.09", "Se -3.12 0.78 1.62", "W 1.68 -3.85 -0.07", "Se 3.32 0.88 1.66", "W 3.37 -0.96 -0.04", "W 0.07 4.64 0.00", "Se 0.05 -4.85 -1.72"], "next_states_found": [{"higher_by_eV": {"HSE06": 0.32}, "net_spin_μB": 3, "structure": "One Re lies 0.16 Å along the normal and 0.34 Å sideways from a site of W, with 5 Se at 2.46 (×2), 2.49 (×2) and 2.54 Å and 6 W at 3.02, 3.04, 3.26, 3.31 and 3.67 (×2) Å. One F lies 0.43 Å inwards and 0.31 Å sideways from a site of Se, with 2 W at 2.16 Å. The two sites are 2.52 Å apart. The Re and the F are 2.90 Å apart."}]}], "run_times": ["r²SCAN+rVV10 single point in our DFT code (48 atoms): 18 s on 4 vCPUs (AMD EPYC).", "r²SCAN+rVV10 rough relaxations of the search, up to eight in turn, in our DFT code, 19 runs (48 atoms): 98 to 2,103 s each on 4 vCPUs (AMD EPYC 9755).", "relaxations with a learned potential, and not DFT (48 atoms): 3 s on one shared H100.", "r²SCAN+rVV10 single point in our DFT code, 7 runs (108 atoms): 47 to 196 s each on 16 vCPUs (AMD EPYC, AMD EPYC 9755, Intel Xeon 6975P-C).", "r²SCAN+rVV10 relaxation in our DFT code, 9 runs (108 atoms): 148 to 526 s each on 16 vCPUs (AMD EPYC 9755, Intel Xeon 6975P-C).", "HSE06 single point in our DFT code (108 atoms): 17 s on one H200.", "HSE06 relaxation in our DFT code, 15 runs (108 atoms): 16 to 51 s each on one H100.", "HSE06 search for a lower electronic state in our DFT code, 5 runs (108 atoms): 58 to 110 s each on one H100.", "r²SCAN+rVV10 search for a lower electronic state in our DFT code, 5 runs (108 atoms): 392 to 1,238 s each on 16 vCPUs (AMD EPYC 9755, Intel Xeon 6975P-C).", "screened hybrid single point in our DFT code (108 atoms): 36 s on one H200.", "screened hybrid single point with a search for a lower electronic state in our DFT code, 5 runs (108 atoms): 54 to 146 s each on one H100.", "rev-vdW-DF2 single point in our DFT code (108 atoms): 42 s on 16 vCPUs (AMD EPYC).", "rev-vdW-DF2 relaxation with a search for a lower electronic state in our DFT code, 5 runs (108 atoms): 153 to 440 s each on 16 vCPUs (AMD EPYC 9755, Intel Xeon 6975P-C).", "r²SCAN+rVV10 spin–orbit single point in our DFT code (108 atoms): 15 s on one H200.", "r²SCAN+rVV10 spin–orbit single point with a search for a lower electronic state in our DFT code, 5 runs (108 atoms): 25 to 51 s each on one H100."]}